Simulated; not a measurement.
{"formula": "Ti6GeC3", "space_group": "P2_1/m", "property": "Bader charges", "method": {"name": "r²SCAN, with Bader's analysis of the density", "program": "our DFT code", "known_error": "In our tests on over 100 crystals, our DFT code's and VASP's mean charges of an element differed by 0.01 e in the median, and by about 0.3 e at most, in perchlorates, where our DFT code's match a calculation with all the electrons."}, "notes": ["Sites are numbered by element in the order of the structure's list, and are given only where an element's atoms differ by 0.05 e or more.", "A Bader charge is not an oxidation state: in a salt it's usually smaller, and in an alloy it also counts how the atoms share the space.", "Our own script averages the atoms' charges, and gives any maximum of the density on a bond between two like atoms of a non-metal or metalloid to those atoms.", "Electrons between the atoms, as in an electride, count as an atom's unless the density has a maximum there."], "values": {"mean_charges_e": {"Ti": 1.32, "Ge": -1.55, "C": -2.13}, "charges_of_unlike_sites_e": {"Ti1": 1.39, "Ti2": 1.35, "Ti3": 1.06, "Ti4": 1.38, "Ti5": 1.26, "Ti6": 1.5}, "mean_basin_volumes_Å3": {"Ti": 10.8, "Ge": 24.4, "C": 13.8}}, "structure": {"cell": {"a": 8.829, "b": 3.075, "c": 9.876, "beta": 103.1}, "sites": [["Ti", "2e", 0.0226, 0.25, 0.1258], ["Ti", "2e", 0.178, 0.25, 0.7454], ["Ti", "2e", 0.3023, 0.25, 0.2936], ["Ti", "2e", 0.4205, 0.25, 0.5858], ["Ti", "2e", 0.7005, 0.25, 0.973], ["Ti", "2e", 0.8829, 0.25, 0.5397], ["Ge", "2e", 0.5522, 0.25, 0.1835], ["C", "2e", 0.1365, 0.25, 0.9492], ["C", "2e", 0.6524, 0.25, 0.5633], ["C", "2e", 0.9832, 0.25, 0.3459]], "relaxed_in": "r²SCAN", "starting_structure": "a calculated one from the Alexandria database"}, "ground_state": {"method": "r²SCAN", "program": "our DFT code", "energy_above_hull_meV_per_atom": 108, "magnetic_order": "none"}, "run_times": {"this_property": ["Our DFT code, r²SCAN single point with Bader charges (20 atoms, 330 k-points): 32 s on 16 vCPUs (Intel Xeon)."]}}